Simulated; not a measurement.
{"formula": "K2AcPuS4", "space_group": "P2/m", "property": "effective masses", "method": {"name": "r²SCAN+rVV10 without spin–orbit coupling or phonons, as the bare bands' conductivity masses, averaged over each edge's carriers at 300 K", "program": "The DFT code and BoltzTraP2 26.3.1"}, "notes": ["A carrier's mass is the harmonic mean over directions.", "The distance to the next band is the least at one k-point, among the states within 0.1 eV of the edge.", "A density-of-states mass is that of one band with both spins which would hold as many carriers.", "The moments are held in their order, which a real crystal may have lost at 300 K. Another order, even of nearly the same energy, can halve or double a heavy mass.", "Values are capped at 50 mₑ. A heavier mass is only rough, and the interpolation's noise can make it far too light.", "In reality an actinide's 5f bands are much changed by spin–orbit coupling and by correlation, which are left out, so the figures for any edge that is made of them are only a rough guide.", "Coordinates of k are in the reciprocal axes of the conventional cell.", "The remaining notes are on the crystal's structure and ground state.", "A partly filled 5f shell has several states in r²SCAN, and a calculation can end in one that is up to 0.1 eV per atom above the lowest, with another gap and another ranking of the magnetic orders.", "r²SCAN puts the filled 5f levels of plutonium too high and the empty ones too low, so the real gap may be much wider than r²SCAN's.", "With spin–orbit coupling a gap in r²SCAN+rVV10 is usually too narrow, so it needn't be nearer the real one than the gap without.", "r²SCAN+rVV10 can choose the wrong magnetic order, or give one to a crystal that really has none."], "caution": "Some of these results are doubtful; see the notes after them.", "structure": {"cell": {"a": 7.393, "b": 4.292, "c": 7.672, "beta": 108.83}, "sites": [["K", "1a", 0, 0, 0], ["K", "1e", 0.5, 0.5, 0], ["Ac", "1f", 0, 0.5, 0.5], ["Pu", "1g", 0.5, 0, 0.5], ["S", "2m", 0.2521, 0, 0.7158], ["S", "2n", 0.2771, 0.5, 0.2917]], "relaxed_in": "r²SCAN+rVV10", "starting_structure": "a calculated one from the Alexandria database"}, "values": {"electron_mass_mₑ": 7.7, "electron_masses_by_direction_mₑ": {"along b": 2.9, "at 7° from the normal to the bc plane": 29, "at 7° from c": "over 50"}, "electron_density_of_states_mass_mₑ": 6.2, "effective_density_of_conduction_states_at_300_K_per_cm3": 3.9e+20, "conduction_bottom_at": "zone-boundary point k = (0, 0.5, 0.5)", "distance_to_the_next_conduction_band_of_its_spin_eV": 0.16, "distance_to_the_conduction_bottom_of_the_other_spin_eV": 0.92, "hole_mass_mₑ": 5.0, "hole_masses_by_direction_mₑ": {"along b": 2.5, "along a": 5.8, "normal to the ab plane": 42}, "hole_density_of_states_mass_mₑ": 3.2, "effective_density_of_valence_states_at_300_K_per_cm3": 1.4e+20, "valence_top_at": "zone-boundary point k = (0.5, 0.5, −0.5)", "distance_to_the_next_valence_band_of_its_spin_eV": 0.0, "distance_to_the_valence_top_of_the_other_spin_eV": 1.58}, "ground_state": {"method": "r²SCAN+rVV10", "program": "dft", "energy_above_hull_meV_per_atom": 14, "magnetic_order": "ferromagnetic", "kind_of_order_is_decided_in_this_method": false}, "notes_on_the_results": {"notes": ["Electrons, whose edge lies at the zone-boundary point k = (0, 0.5, 0.5): 2.91 mₑ along b, 29.4 at 7° from the normal to the bc plane and 93 at 7° from c, with a harmonic mean of 7.72. Their density-of-states mass, that of one band with both spins which would hold as many carriers as all their valleys do, is 6.18 mₑ. At the edge's own wavevector, the next band of its spin lies 0.22 eV higher. Among the states within 0.1 eV of the edge, that vertical distance falls to about 0.16 eV. The other spin's edge lies about 0.92 eV higher.", "HSE06 puts the conduction bottom at zone-boundary point k = (0.5, 0.5, −0.5), so the electrons' masses may differ from these.", "HSE06 puts the valence top at Γ, so the holes' masses may differ from these.", "The gap of these bands, 0.76 eV, is well under HSE06's, 2.41, so their edges may be other states than the real ones, or have other shapes.", "The remaining notes are on the crystal's structure and ground state.", "The ground state's moments on plutonium are the spins alone, without the orbital moments that spin–orbit coupling brings. The real moments on plutonium, and their order, may be quite different, or they may vanish.", "The magnetic order is undecided, since the lowest states are too close to rank with confidence.", "The gap depends on the order: in r²SCAN+rVV10 and on the same k-points, another state, with opposed spins and no net moment, has a gap that is 0.26 eV wider."], "on_the_method": {"known_error": "We have no test on magnets or on bands as narrow as its electrons' and holes', whose masses depend strongly on the functional, and whose real carriers often hop as small polarons."}}, "run_times": {"this_property": ["r²SCAN+rVV10 single point with band energies, 5 runs (8 atoms, 210 k-points, spin-polarised): from 30 s (bands at 320 k-points) to 80 s (bands at 72 k-points) on 16 vCPUs, summing to 4.2 min.", "BoltzTraP2, band interpolation and Boltzmann transport (8 atoms, 5 bands, 585 irreducible k-points): 6 s on 4 vCPUs (AMD EPYC).", "Together these used 67 vCPU-minutes."]}}